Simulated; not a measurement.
{"formula": "TiTa2O6", "space_group": "C2/m", "property": "electric field gradients and quadrupole couplings", "method": {"name": "r²SCAN+U (U = 1.4 eV on Ti)", "program": "dft", "known_error": "In our tests on 74 crystals, none a known magnet or with a U, 83 quadrupole couplings lay typically 10% from the measured ones, but small ones can be far off, and in four salts with nearly degenerate d orbitals Fe's Mössbauer splittings were mostly 1.6 to 3 times too large."}, "notes": ["The gradients are for atoms at rest. Vzz is the tensor's principal value of largest size. A coupling is the size of eQVzz/h, for the isotope's tabulated quadrupole moment Q (Stone, IAEA, INDC(NDS)-0833, 2021). A site's number counts its element's sites in the structure's order.", "Spin–orbit coupling is left out, which can move the gradients at and beside Ta. In our tests it moved some heavy elements' by next to nothing, and Bi's in Bi₂Se₃ by over half.", "The gradients are those of the magnetic state, whose order, uneven filling of the orbitals or slight distortion can give a site a gradient or an asymmetry that the structure's symmetry forbids. Where it makes a site's atoms differ, the largest is given. An NQR line leaves out the hyperfine field of that order, which would split it.", "The remaining notes are on the crystal's structure and ground state.", "r²SCAN+U can choose the wrong magnetic order, or give one to a crystal that really has none.", "A U can give moments to a compound with one d electron that really has none, as it does the metal SrVO₃, and VO₂, whose ions really pair."], "caution": "Some of these results are doubtful; see the notes after them.", "values": {"sites": {"Ti": {"Vzz_1e21_V_per_m2": 3.6, "asymmetry": 0.17, "Vzz_axis": "along b (towards a neighbouring O)", "isotope": "49Ti", "quadrupole_coupling_size_MHz": 21.5, "highest_NQR_line_MHz": 4.6}, "Ta1": {"Vzz_1e21_V_per_m2": 16.5, "asymmetry": 0.71, "isotope": "181Ta", "quadrupole_coupling_size_MHz": 1267, "highest_NQR_line_MHz": 257}, "Ta2": {"Vzz_1e21_V_per_m2": 1.85, "asymmetry": 0.64, "isotope": "181Ta", "quadrupole_coupling_size_MHz": 142, "highest_NQR_line_MHz": 29.0}, "Ta3": {"Vzz_1e21_V_per_m2": -9.49, "asymmetry": 0.37, "isotope": "181Ta", "quadrupole_coupling_size_MHz": 727, "highest_NQR_line_MHz": 154}, "O1": {"Vzz_1e21_V_per_m2": -3.75, "asymmetry": 0.68, "isotope": "17O", "quadrupole_coupling_size_MHz": 2.32, "highest_NQR_line_MHz": 0.647}, "O2": {"Vzz_1e21_V_per_m2": -1.92, "asymmetry": 0.59, "isotope": "17O", "quadrupole_coupling_size_MHz": 1.19, "highest_NQR_line_MHz": 0.337}, "O3": {"Vzz_1e21_V_per_m2": 1.97, "asymmetry": 0.99, "isotope": "17O", "quadrupole_coupling_size_MHz": 1.22, "highest_NQR_line_MHz": 0.323}, "O4": {"Vzz_1e21_V_per_m2": -1.38, "asymmetry": 0.43, "isotope": "17O", "quadrupole_coupling_size_MHz": 0.852, "highest_NQR_line_MHz": 0.247}, "O5": {"Vzz_1e21_V_per_m2": 2.4, "asymmetry": 0.93, "isotope": "17O", "quadrupole_coupling_size_MHz": 1.48, "highest_NQR_line_MHz": 0.397}}}, "structure": {"cell": {"a": 9.036, "b": 6.807, "c": 7.383, "beta": 114.06}, "sites": [["Ti", "4i", 0.3387, 0, 0.3366], ["Ta", "2a", 0, 0, 0], ["Ta", "2c", 0, 0, 0.5], ["Ta", "4i", 0.323, 0, 0.8147], ["O", "4g", 0, 0.2999, 0], ["O", "4i", 0.0903, 0, 0.2946], ["O", "4i", 0.2253, 0, 0.0228], ["O", "4i", 0.4305, 0, 0.64], ["O", "8j", 0.1702, 0.2099, 0.6703]], "relaxed_in": "r²SCAN+U (U = 1.4 eV on Ti)", "starting_structure": "a calculated one from the Materials Project"}, "ground_state": {"method": "r²SCAN+U", "program": "dft", "energy_above_hull_meV_per_atom": 35, "magnetic_order": "antiferromagnetic"}, "notes_on_the_results": {"notes": ["Where the asymmetry is near 1, Vzz's sign and axis say little.", "The remaining notes are on the crystal's structure and ground state.", "The electrons with a U may settle in several states, and this is the lowest that a search found in this cell."]}, "run_times": {"this_property": ["r²SCAN+U single point with electric field gradients (18 atoms, 196 k-points, spin-polarised): 52 s on 16 vCPUs (AMD EPYC)."]}}